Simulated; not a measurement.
{"formula": "CoNiSb6", "space_group": "C2/m", "property": "plasma frequency and Fermi velocity", "method": {"name": "r²SCAN", "program": "The DFT code and BoltzTraP2 26.3.1", "known_error": "In our tests on 28 metals, its plasma frequencies missed the measured ones by 13% in the median and were mostly too high, most of all in the magnets Fe and FeSn, at 1.7 and 2.6 times the measured."}, "notes": ["BoltzTraP2 interpolated the bands from 375 irreducible k-points. The sums over the Fermi surface are at 300 K, without spin–orbit coupling. The plasma frequency is Drude's, unscreened. All electrons are taken to have one mean free path λ, which isn't calculated. Correlations that make electrons heavier are left out.", "The remaining notes are on the crystal's structure and ground state.", "r²SCAN puts the magnetic metals Cr, Fe and Co too low in energy beside many of their compounds, so one that has been made can seem unstable, most of all where that element is among its competing phases."], "values": {"plasma_frequency_eV": 2.29, "rms_fermi_velocity_1e5_m_per_s": 3.49, "resistivity_times_mean_free_path_1e-16_ohm_m2": 34.2, "lowest_plasma_frequency_eV": 2.12, "highest_plasma_frequency_eV": 2.38, "resistivity_times_mean_free_path_along_best_axis_1e-16_ohm_m2": 31.8, "resistivity_times_mean_free_path_along_worst_axis_1e-16_ohm_m2": 39.5}, "structure": {"cell": {"a": 12.863, "b": 9.122, "c": 9.12, "beta": 134.83}, "sites": [["Co", "4e", 0.25, 0.25, 0], ["Ni", "4f", 0.25, 0.25, 0.5], ["Sb", "4i", 0.1619, 0, 0.3207], ["Sb", "4i", 0.1671, 0, 0.0092], ["Sb", "8j", 0.0024, 0.3415, 0.8378], ["Sb", "8j", 0.1586, 0.1647, 0.6614]], "relaxed_in": "r²SCAN", "starting_structure": "a calculated one from the Materials Project"}, "ground_state": {"method": "r²SCAN", "program": "dft", "energy_above_hull_meV_per_atom": 16, "magnetic_order": "none"}, "notes_on_the_results": {"notes": ["The plasma frequency is 2.38 eV at 5° from the normal to the ab plane, 2.37 along b and 2.12 at 5° from a, with a root mean square of 2.29. On their own k-mesh, these sums have 0.39 states per eV and atom at the Fermi level.", "The resistivity times λ is 31.8 × 10⁻¹⁶ Ω m² at 4° from the normal to the ab plane, 32.4 along b and 39.5 at 4° from a, with a harmonic mean of 34.2."]}, "run_times": {"this_property": ["r²SCAN single point with band energies, 5 runs (16 atoms, 108 k-points): from 25 s (bands at 57 k-points) to 96 s (bands at 320 k-points) on 16 vCPUs, summing to 4.2 min.", "BoltzTraP2, band interpolation and Boltzmann transport, 3 runs (16 atoms, 6 bands): from 3 s (57 irreducible k-points) to 4 s (375 irreducible k-points) on 4 vCPUs (Intel Xeon), summing to 10 s.", "Together these used 67 vCPU-minutes."]}}